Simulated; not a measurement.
{"formula": "CaNi2Al3", "space_group": "P6/mmm", "property": "electric field gradients and quadrupole couplings", "method": {"name": "r²SCAN", "program": "our DFT code", "known_error": "In our tests on 74 crystals, 83 quadrupole couplings of various elements lay typically 10% from the measured ones, and within 25% four times in five, though small ones can be far off."}, "notes": ["The gradients are for atoms at rest. Vzz is the tensor's principal value of largest size. A coupling is the size of eQVzz/h, for the isotope's tabulated quadrupole moment Q (Stone, IAEA, INDC(NDS)-0833, 2021). A site's number counts its element's sites in the structure's order.", "The gradient at Ni is less sure than the known error says. In our repeats of gradients over 0.3 × 10²¹ V/m² that passed our other checks, our DFT code's and VASP's sizes differed by over a quarter at 17 of 48 sites of Ni and 12 of 44 of Ir, against 4% of all others."], "caution": "Some of these results are doubtful; see the notes after them.", "structure": {"cell": {"a": 9.051, "c": 4.047}, "sites": [["Ca", "1a", 0, 0, 0], ["Ca", "2d", "1/3", "2/3", 0.5], ["Ni", "6l", 0.1792, 0.3584, 0], ["Al", "3f", 0.5, 0, 0], ["Al", "6k", 0.2979, 0, 0.5]], "relaxed_in": "r²SCAN", "starting_structure": "a guess, made by putting other elements into another crystal's structure, and relaxing or resizing it with learned potentials"}, "values": {"sites": {"Ca1": {"Vzz_1e21_V_per_m2": 5.27, "asymmetry": 0.0, "isotope": "43Ca", "quadrupole_coupling_size_MHz": 5.2, "highest_NQR_line_MHz": 1.11}, "Ca2": {"Vzz_1e21_V_per_m2": -0.19, "asymmetry": 0.0, "isotope": "43Ca", "quadrupole_coupling_size_MHz": 0.192, "highest_NQR_line_MHz": 0.041}, "Ni": {"Vzz_1e21_V_per_m2": -1.57, "asymmetry": 0.08, "isotope": "61Ni", "quadrupole_coupling_size_MHz": 6.13, "highest_NQR_line_MHz": 3.07}, "Al1": {"Vzz_1e21_V_per_m2": 1.68, "asymmetry": 0.56, "Vzz_axis": "along c", "isotope": "27Al", "quadrupole_coupling_size_MHz": 5.96, "highest_NQR_line_MHz": 1.7}, "Al2": {"Vzz_1e21_V_per_m2": 2.89, "asymmetry": 0.63, "Vzz_axis": "at right angles to c", "isotope": "27Al", "quadrupole_coupling_size_MHz": 10.2, "highest_NQR_line_MHz": 2.88}}}, "ground_state": {"method": "r²SCAN", "program": "our DFT code", "energy_above_hull_meV_per_atom": 23, "magnetic_order": "none"}, "notes_on_the_results": {"notes": ["By Löwdin's projections, Al1's p orbital along the axis of Vzz holds 0.73 electrons, and the two across it 0.89 each on average; Al2's p orbital along the axis of Vzz holds 0.74 electrons, and the two across it 0.86 each on average. These counts move charge from anions to cations, so they compare only between sites with like neighbours, and to about 0.03 electron. In our tests an imbalance of under 0.2 electron followed the gradient poorly.", "At Ca1, Ca2 and Ni, a coarser mesh of k-points may change the gradient by up to a quarter, or by 0.04 × 10²¹ V/m² where it is small."]}, "run_times": {"this_property": ["Our DFT code, r²SCAN single point with electric field gradients, 2 runs (18 atoms): 7 s (432 k-points) and 24 s (784 k-points) on 16 vCPUs.", "Our DFT code, r²SCAN single point (18 atoms, 432 k-points): 15 s on 16 vCPUs (Intel Xeon).", "Together these used 12 vCPU-minutes."]}}